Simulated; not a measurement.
{"formula": "KNa2P3O9", "space_group": "P-1", "property": "orbital make-up of the electronic states", "method": {"name": "r²SCAN, with Löwdin's projections of the states", "program": "our DFT code", "known_error": "In our tests on 61 crystals, our DFT code and VASP agreed within 0.05 eV on a centre and 1 point on a share nine times in ten, but another choice of orbitals often changes a share by 10 to 60% of itself, and typically moves a centre by 0.1 eV, or by 0.3 for an early metal's d and 0.7 for a metal's p."}, "notes": ["Our DFT code projects the states on free atoms' orbitals, made orthogonal by Löwdin's method, and our own script averages over energy, so counts and shares are approximate.", "A shell's centre is the mean energy of the middle 80% of its filled states, over all its element's atoms, and its marks are the means around their 10% and 90% points. Its count includes its share of the bonds, so a formally empty shell has one too.", "What a shell has below the lowest energy that is counted, as in the 2s bands of N, O and F, is left out, so its count can be short.", "Energies are from the valence-band top, and states are counted down to −12 eV, or −17 for K 3p. A shell may have gaps between its marks, so its centre is a mean and needn't be a level. Weight in a distant band can pull a mark far out, and the centre too.", "The shares of the highest filled and the lowest empty state are means over any states that are degenerate with them. Those within 0.3 eV can differ, since a flatter band nearby can outweigh that state.", "The remaining notes are on the crystal's structure and ground state.", "The gap in r²SCAN is typically 20 to 30% too narrow, by our tests."], "caution": "Some of these results are doubtful; see the notes after them.", "structure": {"cell": {"a": 6.728, "b": 6.878, "c": 9.449, "alpha": 86.91, "beta": 70.04, "gamma": 75.55}, "sites": [["K", "2i", 0.1588, 0.4648, 0.1628], ["Na", "2i", 0.2274, 0.9273, 0.8294], ["Na", "2i", 0.2851, 0.2166, 0.4869], ["P", "2i", 0.237, 0.7448, 0.4763], ["P", "2i", 0.2931, 0.9547, 0.1942], ["P", "2i", 0.3746, 0.3877, 0.7811], ["O", "2i", 0.0623, 0.6496, 0.5671], ["O", "2i", 0.1492, 0.8723, 0.3503], ["O", "2i", 0.1576, 0.0042, 0.0963], ["O", "2i", 0.248, 0.2659, 0.7386], ["O", "2i", 0.2583, 0.5785, 0.8697], ["O", "2i", 0.3326, 0.867, 0.548], ["O", "2i", 0.3943, 0.1067, 0.2294], ["O", "2i", 0.4317, 0.5682, 0.3662], ["O", "2i", 0.479, 0.7483, 0.1264]], "relaxed_in": "r²SCAN", "starting_structure": "a measured one from the Crystallography Open Database"}, "values": {"filled_shells": {"K 3p": {"electrons_per_atom": 6.0, "centre_eV": -10.79, "lower_mark_eV": -10.9, "upper_mark_eV": -10.7}, "P 3p": {"electrons_per_atom": 1.2, "centre_eV": -5.25, "lower_mark_eV": -9.5, "upper_mark_eV": -1.7}, "O 2p": {"electrons_per_atom": 5.0, "centre_eV": -2.53, "lower_mark_eV": -6.7, "upper_mark_eV": -0.4}}, "shares_within_0.3_eV_of_the_valence_band_top_percent": {"O 2p": 97, "P 3p": 1, "the rest": 2}, "shares_within_0.3_eV_of_the_conduction_band_bottom_percent": {"O 2p": 4, "the rest": 95}, "shares_of_the_highest_filled_state_percent": {"O 2p": 97, "P 3p": 1, "the rest": 2}, "shares_of_the_lowest_empty_state_percent": {"O 2p": 3, "the rest": 97}}, "ground_state": {"method": "r²SCAN", "program": "our DFT code", "energy_above_hull_meV_per_atom": 1, "magnetic_order": "none"}, "notes_on_the_results": {"notes": ["The highest energy at which K 3p holds most of the states is −10.71 eV, and the next band begins 0.90 eV above that.", "The rest of the states lies in shells that aren't named, such as most elements' outer s, or in no orbital, as between the atoms. At the conduction-band bottom it is so large that the named shells are a poor description. Most metals' empty p shells aren't projected on, so their neighbours' counts and shares take in part of that weight."]}, "run_times": {"this_property": ["Our DFT code, r²SCAN single point with density of states (30 atoms, 48 k-points, 567-point k-mesh for the density of states): 85 s on 16 vCPUs (AMD EPYC)."]}}